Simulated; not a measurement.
{"formula": "Ca2Cu3ZnGa4", "space_group": "P-4m2", "property": "Bader charges", "method": {"name": "r²SCAN, with Bader's analysis of the density", "program": "our DFT code", "known_error": "In our tests on over 100 crystals, our DFT code's and VASP's mean charges of an element differed by 0.01 e in the median, and by about 0.3 e at most, in perchlorates, where our DFT code's match a calculation with all the electrons."}, "notes": ["Sites are numbered by element in the order of the structure's list, and are given only where an element's atoms differ by 0.05 e or more.", "A Bader charge is not an oxidation state: in a salt it's usually smaller, and in an alloy it also counts how the atoms share the space.", "Our own script averages the atoms' charges, and gives any maximum of the density on a bond between two like atoms of a non-metal or metalloid to those atoms.", "Electrons between the atoms, as in an electride, count as an atom's unless the density has a maximum there."], "structure": {"cell": {"a": 4.123, "c": 10.404}, "sites": [["Ca", "2g", 0, 0.5, 0.2509], ["Cu", "1a", 0, 0, 0], ["Cu", "2g", 0, 0.5, 0.6312], ["Zn", "1b", 0.5, 0.5, 0], ["Ga", "1c", 0.5, 0.5, 0.5], ["Ga", "1d", 0, 0, 0.5], ["Ga", "2g", 0, 0.5, 0.8638]], "relaxed_in": "r²SCAN", "starting_structure": "a calculated one from the Alexandria database"}, "values": {"mean_charges_e": {"Ca": 1.4, "Cu": -0.56, "Zn": -0.17, "Ga": -0.24}, "charges_of_unlike_sites_e": {"Cu1": -0.39, "Cu2": -0.64, "Ga1": -0.09, "Ga2": -0.09, "Ga3": -0.39}, "mean_basin_volumes_Å3": {"Ca": 13.9, "Cu": 18.0, "Zn": 17.3, "Ga": 19.4}}, "ground_state": {"method": "r²SCAN", "program": "our DFT code", "energy_above_hull_meV_per_atom": 33, "magnetic_order": "none"}, "run_times": {"this_property": ["Our DFT code, r²SCAN single point with Bader charges (10 atoms, 486 k-points): 49 s on 4 vCPUs (AMD EPYC)."]}}